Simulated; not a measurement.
{"formula": "Ti3Ge", "space_group": "I-4", "property": "surface energy and work function", "of": {"face": "(1 1 0)", "termination": "Ti, with Ti at 0.13 Å and TiGe at 0.53 Å beneath it as cut"}, "method": {"name": "r²SCAN on a slab", "program": "dft", "known_error": "In our r²SCAN tests on four faces of Fe and Ni, work functions were 0.25 to 1.0 eV too low, and Fe's mean surface energy matched measurement; other magnets' are untested."}, "notes": ["The slab was started in the crystal's magnetic order, and no other was tried at the face.", "The surface stress is rough: in our test on one face of a metal, it went from 0.8 to 1.9 N/m with the mesh and the thickness.", "The moments are sizes, for each element's outermost atoms, however deep those lie. Each is within a sphere whose radius is about 0.4 of its atom's shortest bond, so a change in that bond at the face changes the value by that alone.", "The cut breaks 32.3 Ti–Ti (2.98 to 3.49 Å) and 16.2 Ti–Ge (2.62 to 2.76 Å) bonds per nm², for the two new faces together.", "The slab is bare and stoichiometric. A learned potential (PET-OMat) chose its cut and starting positions, from which r²SCAN relaxed it. A reconstruction may have been missed, and no other thickness was tried.", "The remaining notes are on the crystal's structure and ground state.", "A real form can lie above another if it is made at high pressure or temperature. DFT can also misrank two forms, as r²SCAN puts rutile above anatase, and hcp Co above bcc."], "caution": "The crystal's structure or ground state is in some doubt; see the notes after the results.", "values": {"surface_energy_J_per_m2": 1.77, "work_function_eV": 3.73, "tensile_surface_stress_averaged_over_directions_N_per_m": -0.4, "outer_atoms_move_out_from_slab_middle_A": {"Ti": -0.32}, "moment_within_spheres_of_topmost_atoms_μB": {"Ti": 0.57}, "their_moment_within_spheres_in_the_crystal_μB": {"Ti": 0.06}}, "structure": {"cell": {"a": 10.205, "c": 5.143}, "sites": [["Ti", "8g", 0.0281, 0.1449, 0.2313], ["Ti", "8g", 0.0834, 0.6073, 0.0358], ["Ti", "8g", 0.1842, 0.7172, 0.4933], ["Ge", "8g", 0.037, 0.2081, 0.7264]], "relaxed_in": "r²SCAN", "starting_structure": "a calculated one from the Materials Project", "slab": {"atoms": 32, "thickness_A": 14.4, "surface_cell": {"a": 5.14, "b": 7.66, "gamma": 70.4}}}, "ground_state": {"method": "r²SCAN", "program": "dft", "energy_above_hull_meV_per_atom": 16, "magnetic_order": "antiferromagnetic", "kind_of_order_is_decided_in_this_method": false}, "notes_on_the_results": {"notes": ["The remaining notes are on the crystal's structure and ground state.", "Another structure of this formula, one built by analogy in space group P4_2/n, lies 10 meV per atom below the crystal.", "The magnetic order is undecided, since the lowest states are too close to rank with confidence. DFT often gives a metal weak moments that the real one lacks, so this one's may not be real."]}, "run_times": {"this_property": ["The learned potential PET-OMat, first guess at the structure, which DFT may not use (16 atoms): 11 s on 4 vCPUs (AMD EPYC).", "The learned potential PET-OMat, screening and relaxations of candidate slabs, 3 runs (at most 96 atoms): from 75 s (1 face) to 5.4 min (15 faces) on 16 vCPUs (AMD EPYC), summing to 9.2 min.", "r²SCAN relaxation in a fixed cell, 5 runs (spin-polarised, cell with vacuum): from 25 min (32 atoms, 64 k-points, 5 steps) to 1.7 h (48 atoms, 25 k-points, 13 steps) on 16 vCPUs (AMD EPYC), summing to 4.5 h.", "r²SCAN single point, 6 runs (spin-polarised): from 8.8 min (16 atoms, 858 k-points) to 36 min (16 atoms, 1,089 k-points) on 16 vCPUs (AMD EPYC), summing to 93 min.", "r²SCAN single point, 2 runs (48 atoms, 64 k-points, spin-polarised, cell with vacuum): 25 to 26 min each on 32 vCPUs (AMD EPYC).", "Together these used 127 vCPU-hours.", "These runs were for 5 cuts of its faces together."]}}